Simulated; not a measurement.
{"series": "Crystals of M(diglyme)(C2H12B2N)2 (diglyme is COCCOCCOC; C2H12B2N is [BH3-][N+]([BH3-])(C)C)", "what_changes": "the metal M, or the crystal's form", "about": "These values are gathered from the members' own records, and the series may have further members that aren't given here. A pair of members is compared in the methods that have both. The methods disagree on it if two put it in opposite orders, each by more than any stated margin, and it's otherwise too close to tell if one is within that margin. Signs are counted likewise. A percentage is null where the mean size is within the margin. Agreement between methods doesn't show that they're right.", "quantities": [{"quantity": "the static energy of sublimation, in kJ/mol", "methods_and_checks": ["Plane-wave PAW DFT in VASP 6.6.1, at 520 eV, without spin–orbit coupling. rev-vdW-DF2 relaxed the crystal, with its cell and in its starting symmetry unless a mode at Γ proved clearly unstable, and the free molecule. r²SCAN-D4, r²SCAN+rVV10 and, in all but the dearest crystals, PBE0-D4 are single points on those structures. The compound is taken to stay this crystal and to evaporate whole: melting, other crystal forms, the loss of a ligand and decomposition weren't calculated, so a value doesn't show that it can be sublimed. In a check against measurements, rev-vdW-DF2 met our marks for enthalpies and temperatures, but missed our mark for changes between like compounds. They're mostly halides, carbonyls, cyclopentadienyls and β-diketonates, with no amide or alkoxide. Some vibrations, single points and gases' shapes were redone after its first scores. On 69 measured crystals the enthalpy's mean error was 13% in rev-vdW-DF2, 13% in r²SCAN-D4, 19% in r²SCAN+rVV10 and 11% in PBE0-D4, with biases of +8%, +3%, +17% and +3%. Part of that is the measurements', as two of one compound differ by 13% on average, in the 39 that have several. In rev-vdW-DF2 the change between 92 like pairs was off by 14 kJ/mol (81% of its mean size), with the right sign in 40 of the 53 changes of 10 kJ/mol or more. On 29, the kelvins at which a measured pressure is reached were off by 8%, 12%, 8% and 12%, in that order of methods, and the pressures by a mean 1.0, 1.6, 1.0 and 1.7 powers of ten. For the 16 metal-organics, hypothetical packings included, log10 of the calculated pressure over the measured one averaged +1.2, +1.9, +0.1 and +2.4, and 9 M(acac)3's entropies of sublimation were 12 to 20% too high, which r²SCAN+rVV10's high enthalpies offset. Hypothetical packings were off by 24% in 25 enthalpies and 15% in 6 temperatures, in rev-vdW-DF2. The worst temperature, ZrBr4's, was off by -44%."], "members": [{"member": "Ca(diglyme)(C2H12B2N)2 in Pnma, COD 4337169", "rev-vdW-DF2": 150.2, "r²SCAN-D4": 127.7, "r²SCAN+rVV10": 145.5, "PBE0-D4": 125.8}, {"member": "Sr(diglyme)(C2H12B2N)2 in Pnma, hypothetical, packed as its analogue in COD 4337169", "rev-vdW-DF2": 151.3, "r²SCAN-D4": 128.6, "r²SCAN+rVV10": 146.0, "PBE0-D4": 128.1}, {"member": "Ba(diglyme)(C2H12B2N)2 in Pnma, hypothetical, packed as its analogue in COD 4337169", "rev-vdW-DF2": 151.7, "r²SCAN-D4": 128.9, "r²SCAN+rVV10": 145.2, "PBE0-D4": 131.0}], "agreement": {"margin": 2.0, "all methods": {"on_each_member's_sign": {"agree": 3, "disagree": 0}, "on_each_pair's_order": {"agree": 0, "disagree": 0, "too_close_to_tell": 3}}, "r²SCAN-D4 against rev-vdW-DF2": {"on_each_member's_sign": {"agree": 3, "disagree": 0}, "on_each_pair's_order": {"agree": 0, "disagree": 0, "too_close_to_tell": 3}, "mean_difference": -22.7, "mean_absolute_difference_as_percent_of_the_mean_size": 15.0, "mean_absolute_difference_in_changes_between_members_as_percent_of_their_mean_size": null}, "r²SCAN+rVV10 against rev-vdW-DF2": {"on_each_member's_sign": {"agree": 3, "disagree": 0}, "on_each_pair's_order": {"agree": 0, "disagree": 0, "too_close_to_tell": 3}, "mean_difference": -5.5, "mean_absolute_difference_as_percent_of_the_mean_size": 3.6, "mean_absolute_difference_in_changes_between_members_as_percent_of_their_mean_size": null}, "PBE0-D4 against rev-vdW-DF2": {"on_each_member's_sign": {"agree": 3, "disagree": 0}, "on_each_pair's_order": {"agree": 0, "disagree": 0, "too_close_to_tell": 3}, "mean_difference": -22.8, "mean_absolute_difference_as_percent_of_the_mean_size": 15.1, "mean_absolute_difference_in_changes_between_members_as_percent_of_their_mean_size": null}}}]}